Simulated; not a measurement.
{"formula": "Li2CeYSe4", "space_group": "P2/m", "property": "magnetic ground state among collinear orders", "method": {"name": "r²SCAN", "program": "dft", "known_error": "On compounds of Ce, Yb and the actinides in our tests, it told rightly whether a magnet has a net moment or is an antiferromagnet in 29 of 41, and gave moments to 30 of 43 that have no magnetic order. Its competing phases and elements may have used any of our builds. Put on one zero, their energies agreed within 0.13 meV per atom in nine of ten, but about one magnetic run in fifty ended in another state."}, "notes": ["The moments are spins alone, and a site's is that within a sphere whose radius is about 0.4 of its atom's shortest bond.", "r²SCAN leaves the 4f electron of trivalent Ce at the Fermi level, which can make an insulator a metal. A partly filled 4f shell has several states in r²SCAN, and a calculation can end in one that is up to 0.1 eV per atom above the lowest.", "Beside the open 4f shell of trivalent Ce, Eu or Yb, the gap in r²SCAN usually opens at the 4f levels, and was 4 to 8 times too narrow in our tests on five oxides.", "The moment on Ce is the spin alone, without the orbital moment, which opposes the spin and is usually larger."], "caution": "Some of these results are doubtful; see the notes after them.", "structure": {"cell": {"a": 6.93, "b": 4.155, "c": 7.205, "beta": 110.18}, "sites": [["Li", "1a", 0, 0, 0], ["Li", "1f", 0, 0.5, 0.5], ["Ce", "1e", 0.5, 0.5, 0], ["Y", "1g", 0.5, 0, 0.5], ["Se", "2m", 0.2433, 0, 0.7389], ["Se", "2n", 0.2473, 0.5, 0.2575]], "relaxed_in": "r²SCAN", "starting_structure": "a calculated one from the Alexandria database"}, "values": {"magnetic_order": "ferromagnetic", "kind_of_order_is_decided_in_this_method": false, "net_moment_μB_per_formula_unit": 1.0, "magnetisation_T": 0.06, "site_moments_μB": {"Ce": 1.01}, "list_of_orders": [{"order": "spins opposed in all of the Ce–Ce pairs at 4.15 Å, all at 6.93 Å and none at 7.20 Å", "energy_meV_per_magnetic_atom": -0.3}, {"order": "spins opposed in all of the Ce–Ce pairs at 4.15 Å, none at 6.93 Å and none at 7.20 Å", "energy_meV_per_magnetic_atom": -0.3}, {"order": "spins opposed in none of the Ce–Ce pairs at 4.15 Å, none at 6.93 Å and all at 7.20 Å", "energy_meV_per_magnetic_atom": -0.3}, {"order": "spins opposed in all of the Ce–Ce pairs at 4.15 Å, none at 6.93 Å and all at 7.20 Å", "energy_meV_per_magnetic_atom": -0.2}, {"order": "parallel spins", "energy_meV_per_magnetic_atom": 0}]}, "ground_state": {"method": "r²SCAN", "program": "dft", "energy_above_hull_meV_per_atom": 4}, "notes_on_the_results": {"notes": ["By their coarse meshes of k-points, the list's energies can be several meV off.", "The lowest orders that were compared lie within 1 meV per magnetic atom of each other, so in this method the crystal would order only below about 10 K, if at all, unless other pairs of spins couple more strongly.", "The magnetic order is undecided, since the lowest states are too close to rank with confidence. One of them has opposed spins and no net moment, and the values are for another.", "No state is clearly lower than this one, of those found from nine collinear starts. The list's distances and energies, per Ce, are from rougher runs with fewer k-points, on the structure relaxed from parallel spins. With the full k-points, and relaxed only where that promised a gain, the best other state lies 0.2 meV per Ce lower. That is so slight that parallel spins are shown by convention. The gap depends on the order: in r²SCAN and on the same k-points, another state, with opposed spins and no net moment, has a gap that is 0.09 eV wider. The list leaves out further states, from −0.1 up."]}}